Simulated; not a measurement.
{"formula": "Tl4Ce3NpS8", "space_group": "R-3m", "property": "electric field gradients and quadrupole couplings", "method": {"name": "r²SCAN+rVV10", "program": "dft", "known_error": "In our tests on 74 crystals, none a known magnet or with a U, 83 quadrupole couplings lay typically 10% from the measured ones, but small ones can be far off, and in four salts with nearly degenerate d orbitals Fe's Mössbauer splittings were mostly 1.6 to 3 times too large."}, "notes": ["The gradients are for atoms at rest. Vzz is the tensor's principal value of largest size. A coupling is the size of eQVzz/h, for the isotope's tabulated quadrupole moment Q (Stone, IAEA, INDC(NDS)-0833, 2021). A site's number counts its element's sites in the structure's order.", "Spin–orbit coupling is left out, which can move the gradients at and beside Tl, Ce and Np. In our tests it moved some heavy elements' by next to nothing, and Bi's in Bi₂Se₃ by over half.", "We haven't compared a gradient at Tl1 and Tl2 with measurement, so the known error doesn't cover it.", "The gradients are those of the magnetic state, whose order, uneven filling of the orbitals or slight distortion can give a site a gradient or an asymmetry that the structure's symmetry forbids. Where it makes a site's atoms differ, the largest is given. An NQR line leaves out the hyperfine field of that order, which would split it.", "The remaining notes are on the crystal's structure and ground state.", "r²SCAN leaves the 4f electron of trivalent Ce at the Fermi level, which can make an insulator a metal. A partly filled 4f shell has several states in r²SCAN, and a calculation can end in one that is up to 0.1 eV per atom above the lowest.", "A partly filled 5f shell has several states in r²SCAN, and a calculation can end in one that is up to 0.1 eV per atom above the lowest, with another gap and another ranking of the magnetic orders.", "The ground state's moments on neptunium are the spins alone, without the orbital moments that spin–orbit coupling brings. The real moments on neptunium, and their order, may be quite different, or they may vanish.", "r²SCAN puts the filled 5f levels of neptunium too high and the empty ones too low, so the real gap may be much wider than r²SCAN's.", "With spin–orbit coupling a gap in r²SCAN+rVV10 is usually too narrow, so it needn't be nearer the real one than the gap without.", "r²SCAN+rVV10 can choose the wrong magnetic order, or give one to a crystal that really has none."], "caution": "The crystal's structure or ground state is in some doubt; see the notes after the results.", "values": {"sites": {"Tl1": {"Vzz_1e21_V_per_m2": -6.04, "asymmetry": 0.0}, "Tl2": {"Vzz_1e21_V_per_m2": -5.56, "asymmetry": 0.11}, "Ce": {"Vzz_1e21_V_per_m2": null}, "Np": {"Vzz_1e21_V_per_m2": null}, "S1": {"Vzz_1e21_V_per_m2": 1.38, "asymmetry": 0.0, "Vzz_axis": "along c", "isotope": "33S", "quadrupole_coupling_size_MHz": 2.31, "highest_NQR_line_MHz": 1.16}, "S2": {"Vzz_1e21_V_per_m2": 1.42, "asymmetry": 0.21, "Vzz_axis": "at 53° to its shortest bond (to Np)", "isotope": "33S", "quadrupole_coupling_size_MHz": 2.38, "highest_NQR_line_MHz": 1.2}}}, "structure": {"cell": {"a": 8.356, "c": 22.13}, "sites": [["Tl", "3a", 0, 0, 0], ["Tl", "9e", 0.5, 0, 0], ["Ce", "9d", 0.5, 0, 0.5], ["Np", "3b", 0, 0, 0.5], ["S", "6c", 0, 0, 0.2357], ["S", "18h", 0.1648, 0.8352, 0.5683]], "relaxed_in": "r²SCAN+rVV10", "starting_structure": "a calculated one from the Alexandria database"}, "ground_state": {"method": "r²SCAN+rVV10", "program": "dft", "energy_above_hull_meV_per_atom": 1, "magnetic_order": "ferrimagnetic", "kind_of_order_is_decided_in_this_method": false}, "notes_on_the_results": {"notes": ["In 10²¹ V/m², Vzz comes out as +4.72 (asymmetry 0.19) at Ce and +16.2 (asymmetry 0.00) at Np. That isn't given as a value, since the f shell may be partly filled, and this calculation can't be relied on for which of its orbitals are filled.", "By Löwdin's projections, S1's p orbital along the axis of Vzz holds 1.54 electrons, and the two across it 1.57 each on average; S2's p orbital along the axis of Vzz holds 1.54 electrons, and the two across it 1.57 each on average. These counts move charge from anions to cations, so they compare only between sites with like neighbours, and to about 0.03 electron. In our tests an imbalance of under 0.2 electron followed the gradient poorly.", "The remaining notes are on the crystal's structure and ground state.", "The magnetic order is undecided, since the states that were compared may fill their orbitals differently."]}, "run_times": {"this_property": ["r²SCAN+rVV10 single point with electric field gradients (16 atoms, 96 k-points, spin-polarised): 55 s on 16 vCPUs (AMD EPYC).", "r²SCAN+rVV10 single point (16 atoms, 96 k-points, spin-polarised): 56 s on 16 vCPUs (AMD EPYC).", "Together these used 30 vCPU-minutes."]}}